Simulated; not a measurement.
{"formula": "Ba2CoInO5", "space_group": "P2_1", "property": "phonon spectrum", "method": {"name": "harmonic phonons by finite displacements in r²SCAN+U", "program": "The DFT code for the forces and phonopy 4.13 for the interpolation, with our own scripts for the force constants and sums", "known_error": "In our tests of r²SCAN on magnetic insulators, mostly with a U, the highest optical frequency at Γ, without any longitudinal shift, was typically 1% from the measured one and at worst 35% (17 crystals), and the entropy, which lacks the spins' part, up to 22% too low (4)."}, "notes": ["The force constants are from frozen waves at 8 distinct wavevectors, on a superlattice that is at least 6 Å across.", "The LO–TO splitting is from Born charges and ε∞ found by perturbation theory with PBEsol+U, on the crystal as relaxed in PBEsol+U, with a U of 3.32 eV on Co, so the longitudinal modes and the highest frequency are less sure than the rest.", "The optical frequencies at Γ are without the shift of the longitudinal modes.", "The sums over the modes are given whether or not the crystal survives to each temperature, and leave out anharmonicity, thermal expansion and the spins' part.", "An instability between the calculated wavevectors could be missed, as could a weak one to a uniform strain.", "The Debye temperature is that of a Debye spectrum with the same mean frequency, and can lie far from the usual one, which rests on the sound waves.", "The dispersion's lines are in the reciprocal axes of the conventional cell, and run from Γ up to the wave that doubles the primitive cell. A point with * is interpolated, which is least sure for the lowest branches, and can make a real mode imaginary. At ζ = 0 the longitudinal modes have their shift for that direction. On a superlattice under 10 Å across, a low mode with * can be off by half or more, as one was in our test of HfVGe. Here the interpolation may well make the lowest modes too soft.", "Wavevectors q are in the reciprocal axes of the conventional cell.", "The remaining notes are on the crystal's structure and ground state.", "In our tests on oxides, the gap in r²SCAN with a U missed measured ones by 0.5 eV on average, and was about as often too wide as too narrow.", "r²SCAN+U can choose the wrong magnetic order, or give one to a crystal that really has none.", "With a U, an order of the d orbitals can distort a crystal far more than it really does."], "caution": "Some of these results are doubtful; see the notes after them.", "values": {"has_imaginary_modes": false, "highest_frequency_cm-1": 712, "optical_frequencies_at_gamma_cm-1": [62, 65, 66, 72, 74, 79, 84, 88, 100, 102, 112, 112, 115, 133, 134, 137, 144, 159, 165, 189, 196, 216, 217, 236, 240, 250, 256, 260, 271, 272, 282, 296, 316, 323, 325, 343, 347, 379, 382, 385, 425, 425, 444, 445, 460, 462, 478, 502, 503, 683, 708], "highest_longitudinal_frequency_at_gamma_cm-1": 712, "frequencies_at_zone_boundary_cm-1": {"q = (0, 0, 1/2)": [23, 50, 53, 55, 57, 62, 70, 73, 78, 79, 83, 90, 99, 100, 112, 118, 136, 136, 140, 141, 164, 169, 193, 194, 218, 219, 237, 242, 249, 254, 257, 258, 290, 300, 302, 318, 324, 325, 341, 357, 373, 391, 419, 423, 426, 438, 454, 460, 498, 500, 502, 526, 685, 709], "q = (0, 1/2, 0)": [36, 36, 38, 38, 61, 61, 76, 76, 86, 86, 88, 88, 99, 99, 119, 119, 136, 136, 149, 149, 166, 166, 192, 192, 216, 216, 238, 238, 252, 252, 265, 265, 277, 277, 324, 324, 332, 332, 350, 350, 382, 382, 424, 424, 439, 439, 456, 456, 483, 483, 503, 503, 706, 706], "q = (0, 1/2, 1/2)": [43, 43, 53, 53, 59, 59, 66, 66, 82, 82, 86, 86, 106, 106, 114, 114, 135, 135, 144, 144, 160, 160, 196, 196, 217, 217, 240, 240, 251, 251, 256, 256, 293, 293, 315, 315, 324, 324, 345, 345, 388, 388, 422, 422, 431, 431, 456, 456, 499, 499, 511, 511, 699, 699], "q = (1/2, 0, 0)": [53, 57, 79, 79, 87, 88, 96, 102, 112, 113, 124, 128, 137, 144, 153, 153, 166, 168, 174, 176, 191, 191, 211, 219, 225, 225, 248, 252, 276, 277, 285, 291, 298, 309, 318, 332, 351, 354, 358, 375, 384, 395, 402, 404, 408, 409, 442, 447, 484, 484, 559, 572, 657, 665], "q = (1/2, 0, 1/2)": [53, 58, 79, 80, 86, 88, 96, 103, 111, 121, 128, 131, 139, 147, 148, 152, 160, 168, 173, 173, 193, 196, 214, 218, 226, 227, 247, 253, 274, 277, 280, 287, 304, 310, 324, 328, 348, 352, 356, 374, 384, 396, 402, 405, 407, 409, 445, 446, 480, 484, 559, 573, 657, 665], "q = (1/2, 1/2, 0)": [57, 57, 80, 80, 86, 86, 99, 99, 113, 113, 127, 127, 143, 143, 149, 149, 168, 168, 176, 176, 191, 191, 214, 214, 225, 225, 250, 250, 275, 275, 291, 291, 305, 305, 324, 324, 347, 347, 366, 366, 393, 393, 402, 402, 411, 411, 444, 444, 483, 483, 565, 565, 662, 662], "q = (1/2, 1/2, 1/2)": [58, 58, 79, 79, 86, 86, 100, 100, 116, 116, 129, 129, 143, 143, 150, 150, 164, 164, 173, 173, 194, 194, 215, 215, 226, 226, 250, 250, 274, 274, 288, 288, 309, 309, 322, 322, 346, 346, 365, 365, 393, 393, 401, 401, 412, 412, 445, 445, 481, 481, 566, 566, 662, 662]}, "dispersion_cm-1": {"(ζ, 0, 0)": {"ζ = 0": [0, 0, 0, 62, 65, 66, 72, 74, 79, 84, 88, 101, 101, 111, 112, 116, 133, 134, 138, 144, 159, 165, 189, 196, 216, 236, 238, 242, 256, 260, 271, 272, 282, 296, 297, 316, 323, 343, 347, 378, 382, 385, 385, 425, 442, 445, 452, 460, 471, 501, 502, 552, 683, 708], "ζ = 1/4*": [44, 51, 62, 70, 72, 76, 94, 98, 98, 104, 114, 117, 122, 127, 129, 134, 141, 144, 152, 163, 181, 186, 200, 204, 227, 234, 253, 259, 273, 279, 286, 287, 296, 301, 320, 327, 329, 344, 357, 372, 378, 382, 395, 411, 418, 430, 441, 452, 487, 490, 527, 563, 669, 686], "ζ = 1/2": [53, 57, 79, 79, 87, 88, 96, 102, 112, 113, 124, 128, 137, 144, 153, 153, 166, 168, 174, 176, 191, 191, 211, 219, 225, 225, 248, 252, 276, 277, 285, 291, 298, 309, 318, 332, 351, 354, 358, 375, 384, 395, 402, 404, 408, 409, 442, 447, 484, 484, 559, 572, 657, 665]}, "(0, ζ, 0)": {"ζ = 0": [0, 0, 0, 62, 65, 66, 73, 74, 79, 84, 88, 100, 101, 112, 115, 119, 133, 136, 137, 155, 165, 165, 189, 195, 216, 217, 236, 240, 250, 256, 264, 271, 272, 282, 316, 322, 325, 342, 347, 356, 379, 385, 422, 425, 433, 444, 451, 462, 475, 478, 502, 503, 698, 708], "ζ = 1/4*": [18, 20, 31, 53, 54, 72, 74, 78, 82, 85, 88, 91, 99, 109, 116, 119, 135, 136, 141, 154, 165, 166, 190, 195, 216, 217, 237, 240, 250, 255, 264, 269, 273, 280, 322, 323, 325, 340, 348, 354, 380, 385, 423, 425, 435, 442, 453, 460, 478, 481, 502, 503, 701, 708], "ζ = 1/2": [36, 36, 38, 38, 61, 61, 76, 76, 86, 86, 88, 88, 99, 99, 119, 119, 136, 136, 149, 149, 166, 166, 192, 192, 216, 216, 238, 238, 252, 252, 265, 265, 277, 277, 324, 324, 332, 332, 350, 350, 382, 382, 424, 424, 439, 439, 456, 456, 483, 483, 503, 503, 706, 706]}, "(0, 0, ζ)": {"ζ = 0": [0, 0, 0, 62, 65, 66, 72, 75, 79, 84, 88, 101, 103, 111, 112, 117, 134, 136, 141, 144, 159, 166, 189, 195, 216, 223, 236, 240, 250, 256, 260, 271, 276, 290, 296, 323, 325, 330, 343, 377, 382, 385, 403, 425, 425, 445, 451, 460, 478, 502, 503, 515, 683, 712], "ζ = 1/4*": [24, 30, 38, 53, 65, 67, 68, 73, 78, 78, 87, 90, 105, 108, 114, 122, 128, 136, 140, 147, 161, 167, 190, 196, 217, 221, 236, 241, 249, 255, 258, 262, 282, 296, 299, 323, 325, 327, 339, 367, 376, 389, 412, 423, 433, 436, 448, 464, 488, 500, 502, 521, 684, 710], "ζ = 1/2": [23, 50, 53, 55, 57, 62, 70, 73, 78, 79, 83, 90, 99, 100, 112, 118, 136, 136, 140, 141, 164, 169, 193, 194, 218, 219, 237, 242, 249, 254, 257, 258, 290, 300, 302, 318, 324, 325, 341, 357, 373, 391, 419, 423, 426, 438, 454, 460, 498, 500, 502, 526, 685, 709]}}, "density_of_states": {"bin_width_cm-1": 40, "percent_of_modes": [1, 9, 13, 11, 8, 6, 8, 8, 8, 6, 7, 4, 4, 2, 1, 0, 2, 2]}, "mean_frequency_cm-1": 265, "mean_frequency_by_element_cm-1": {"Ba": 106, "Co": 234, "In": 159, "O": 356}, "debye_temperature_of_the_mean_frequency_K": 508, "widest_gap_cm-1": 84, "branch_groups": [{"branches": 52, "range_cm-1": [0, 573], "kinetic_energy_percent": {"O": 54, "Ba": 23, "In": 12, "Co": 11}}, {"branches": 2, "range_cm-1": [657, 712], "kinetic_energy_percent": {"O": 85, "Co": 15}}], "zero_point_energy_meV_per_atom": 49.3, "vibrational_free_energy_meV_per_atom": {"50 K": 49, "100 K": 46, "200 K": 32, "298 K": 9, "600 K": -101, "1000 K": -303}, "vibrational_entropy_J_per_K_mol_atoms": {"50 K": 2.7, "100 K": 8.2, "200 K": 18.4, "298 K": 26.3, "600 K": 42.2, "1000 K": 54.6}, "isochoric_heat_capacity_J_per_K_mol_atoms": {"50 K": 5.1, "100 K": 11.1, "200 K": 18.2, "298 K": 21.2, "600 K": 23.9, "1000 K": 24.5}, "isochoric_specific_heat_at_298_K_J_per_g_K": 0.361, "mean_on_site_force_constant_N_per_m": {"Ba": 110, "Co": 276, "In": 224, "O": 136}, "rms_displacement_along_one_axis_at_298_K_Å": null, "rms_displacement_along_one_axis_at_0_K_Å": null, "rms_displacement_by_axis_at_298_K_Å": null}, "structure": {"cell": {"a": 3.455, "b": 10.867, "c": 7.762, "beta": 102.8}, "sites": [["Ba", "2a", 0.1114, 0, 0.2306], ["Ba", "2a", 0.1374, 0.3656, 0.2706], ["Co", "2a", 0.4319, 0.2361, 0.896], ["In", "2a", 0.2123, 0.6589, 0.4162], ["O", "2a", 0.0563, 0.6568, 0.111], ["O", "2a", 0.2873, 0.0305, 0.583], ["O", "2a", 0.3266, 0.2898, 0.6458], ["O", "2a", 0.3484, 0.6785, 0.6932], ["O", "2a", 0.4927, 0.8819, 0.0026]], "relaxed_in": "r²SCAN+U (U = 2.3 eV on Co)", "starting_structure": "a calculated one from the Alexandria database"}, "ground_state": {"method": "r²SCAN+U", "program": "dft", "energy_above_hull_meV_per_atom": 95, "magnetic_order": "antiferromagnetic"}, "notes_on_the_results": {"notes": ["No mode is imaginary at the wavevectors that were calculated. Between them the interpolation dips to 3i cm⁻¹ in a few modes, which is probably its own error.", "The zone's boundary is listed only where a wave doubles the cell. The softest mode there has 54% of its kinetic energy on Ba, 27% on In and 12% on O.", "The displacements are unsettled and may be far off, and the sums at 50 to 200 K are less sure than the rest, since they rest on the longest waves, which the interpolation makes too soft.", "The forces are those of its calculated antiferromagnetic order at 0 K.", "Its d or f orbitals are ordered, and how its modes split depends on which of their states the search found.", "The remaining notes are on the crystal's structure and ground state.", "The crystal's relaxation began in space group Cmc2_1 with 18 atoms in the primitive cell, and didn't keep that symmetry.", "The crystal lies 95 meV per atom above another structure of this formula, one from our own calculations in space group Imma."]}, "run_times": {"this_property": ["r²SCAN+U single point, 244 runs (spin-polarised): from 44 s (36 atoms, 48 k-points) to 6.0 min (72 atoms, 24 k-points) on 16 vCPUs (Intel Xeon), summing to 9.2 h.", "PBEsol+U single point, 2 runs (36 atoms, 20 k-points, spin-polarised): 68 s to 1.9 min each on 4 vCPUs (Intel Xeon).", "PBEsol+U single point (36 atoms, 72 k-points, spin-polarised): 75 s on 16 vCPUs (Intel Xeon).", "PBEsol+U search for the lowest filling of the orbitals (36 atoms, 6 k-points, spin-polarised, light settings): 2.8 min on 4 vCPUs (Intel Xeon).", "PBEsol+U relaxation (36 atoms, 20 k-points, spin-polarised, 8 steps): 45 s on 16 vCPUs (Intel Xeon).", "PBEsol+U single point with band energies, 2 runs (36 atoms, 72 k-points, spin-polarised): 60 s (bands at 17 k-points) and 2.9 min (bands at 69 k-points) on 16 vCPUs (Intel Xeon).", "PBEsol+U DFPT permittivity and Born charges with their ground state (36 atoms, 36 k-points, further k-points of its own for the field's response, spin-polarised): 10 min on 16 vCPUs (Intel Xeon).", "phonopy, phonon spectrum and thermal properties from given force constants (18 atoms): 14 s on 4 vCPUs (Intel Xeon).", "phonopy, phonon density of states from given force constants (18 atoms): 4 s on 4 vCPUs (Intel Xeon).", "phonopy, phonon dispersion from given force constants (18 atoms): 1 s on 4 vCPUs (Intel Xeon).", "Together these used 152 vCPU-hours."]}}